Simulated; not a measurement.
{"formula": "MnNiGe", "space_group": "Pnma", "property": "relaxed structure and formation energy", "method": {"name": "r²SCAN", "program": "dft", "known_error": "On magnetic metals in our tests, it missed measured formation enthalpies by 0.08 eV per atom and volumes by 2% on average. Its competing phases and elements may have used one too. Put on one zero, their energies agreed within 0.13 meV per atom in nine of ten, but about one magnetic run in fifty ended in another state."}, "notes": ["A learned potential took the relaxation's first steps, and DFT finished it. No distortion of lower symmetry was looked for, except any that an order of spins or orbitals brings, so the crystal may be unstable against one.", "The hull is built from a list of measured and predicted phases of these elements, in the same method. Most of those were relaxed by a learned potential and then loosely by DFT, which in a few left the potential's cell as it was.", "In our tests the cohesive energies of 22 transition metals missed by 0.4 eV per atom on average, and a compound carries its elements' errors in proportion.", "The states at the Fermi level are averaged over about 0.1 eV.", "The formation energy is relative to antiferromagnetic δ-Mn (lower in r²SCAN than its usual form), ferromagnetic fcc Ni and diamond Ge.", "A real form can lie above another if it is made at high pressure or temperature. DFT can also misrank two forms, as r²SCAN puts rutile above anatase, and hcp Co above bcc.", "r²SCAN can give a metal moments that are too large, or that the real one lacks, and can choose the wrong order.", "r²SCAN's large moments on Mn made several metals' volumes over 5% too large in our tests."], "structure": {"cell": {"a": 6.094, "b": 3.678, "c": 7.05}, "sites": [["Mn", "4c", 0.0305, 0.25, 0.1786], ["Ni", "4c", 0.1429, 0.25, 0.56], ["Ge", "4c", 0.2595, 0.25, 0.874]], "relaxed_in": "r²SCAN", "before_relaxation": {"source": "a calculated one from the Materials Project", "space_group": "Pnma", "cell": {"a": 6.091, "b": 3.673, "c": 7.06}, "sites": [["Mn", "4c", 0.0314, 0.25, 0.1787], ["Ni", "4c", 0.1425, 0.25, 0.5603], ["Ge", "4c", 0.2587, 0.25, 0.8741]]}}, "values": {"formation_energy_eV_per_atom": -0.32, "energy_above_hull_meV_per_atom": 14, "cohesive_energy_eV_per_atom": 4.24, "band_gap_eV": 0.0, "states_at_fermi_level_per_eV_per_atom": 0.45, "unenhanced_sommerfeld_coefficient_mJ_per_K2_per_mol_of_atoms": 1.06, "density_g_per_cm3": 7.83, "volume_Å3_per_atom": 13.17, "magnetic_order": "ferromagnetic", "kind_of_order_is_decided_in_this_method": true, "net_moment_μB_per_formula_unit": 3.32, "dimensions_of_bonding": 3, "is_polar": false, "nearest_neighbours_Å": {"Ni–Ge": 2.33, "Mn–Ge": 2.56}, "neighbours": {"Mn": "5 Ge (1 at 2.56, 2 at 2.58 and 2 at 2.63 Å), 6 Ni at 2.77 to 2.90 Å and 4 Mn (2 at 3.14 and 2 at 3.21 Å)", "Ni": "4 Ge (1 at 2.33, 2 at 2.34 and 1 at 2.38 Å), 2 Ni at 2.67 Å and 6 Mn at 2.77 to 2.90 Å [distorted cuboctahedron]", "Ge": "4 Ni (1 at 2.33, 2 at 2.34 and 1 at 2.38 Å) and 5 Mn (1 at 2.56, 2 at 2.58 and 2 at 2.63 Å)"}, "shortest_distances_of_other_pairs_Å": {"Ge–Ge": 3.51}, "lowest_mixture_of_other_formulas": [{"formula": "Mn2Ni3Ge", "space_group": "P6_3/mmc", "share_of_atoms": 0.375, "formation_energy_eV_per_atom": -0.312, "structure_is_from": "our own calculations"}, {"formula": "Mn5Ge3", "space_group": "P6_3/mcm", "share_of_atoms": 0.333, "formation_energy_eV_per_atom": -0.193, "structure_is_from": "the Materials Project"}, {"formula": "NiGe", "space_group": "Pnma", "share_of_atoms": 0.292, "formation_energy_eV_per_atom": -0.263, "structure_is_from": "the Materials Project"}], "energy_above_that_mixture_meV_per_atom": -62}, "measured": ["The measured magnetic order of its Mn atoms is antiferromagnetic, in a spiral pattern, by neutron diffraction (quoted by Das et al., arXiv:2005.13909, 2020).", "The measured ordered moment of its Mn atoms is 2.8 μB (quoted by Liu et al., arXiv:1103.1313, 2011).", "The measured Néel temperature of its Mn atoms is 346 K (quoted by Das et al., arXiv:2005.13909, 2020).", "A real order can be non-collinear, or repeat over a longer distance than any of the few arrangements that are calculated.", "An ordered moment that is measured by neutrons includes the orbital part, and in an antiferromagnet is lowered by zero-point fluctuations of the spins, while a calculated one is the spin within a sphere."], "notes_on_the_results": {"notes": ["The crystal lies 14 meV per atom above another structure of this formula, one from our own calculations in space group P-62m. That structure has a formation energy of −0.334 eV per atom and 13.2 Å³ per atom, and is listed with 9 atoms in its primitive cell. On its own mesh of k-points, that structure's gap is zero in r²SCAN.", "The relaxed crystal is itself among the listed phases, one from the Materials Project, and the Materials Project or the COD lists a sample in its space group."]}, "run_times": {"relaxation_and_ground_state": ["r²SCAN single point, 22 runs (spin-polarised): from 12 s (12 atoms, 60 k-points) to 2.5 min (24 atoms, 160 k-points, light settings) on 4 vCPUs, summing to 24 min.", "r²SCAN relaxation, 2 runs (spin-polarised, 6 steps): 72 s (12 atoms, 240 k-points) and 2.2 min (24 atoms, 150 k-points) on 4 vCPUs.", "r²SCAN relaxation (24 atoms, 126 k-points, spin-polarised, 7 steps): 45 s on 16 vCPUs (AMD EPYC).", "r²SCAN relaxation (24 atoms, 120 k-points, spin-polarised, 6 steps): 5 s on one H100 GPU.", "r²SCAN single point with band energies (12 atoms, 576 k-points, bands at 254 k-points, spin-polarised): 2.5 min on 4 vCPUs (Intel Xeon 6975P-C).", "Together these used 2.2 vCPU-hours and 5 s of an H100."]}}